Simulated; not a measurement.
{"formula": "YB2", "space_group": "P6/mmm", "property": "relaxed structure and ground state", "method": {"name": "SCAN", "program": "VASP 6.6.1", "in_general": "The crystal is relaxed with density functional theory in VASP, a plane-wave PAW code, using SCAN, a meta-GGA functional, with spin. DFT starts from a learned potential's guess (PET-MAD or PET-OMat) where that lies near the starting structure, and from the starting structure too where the guess goes far. A few collinear magnetic orders are tried wherever a moment survives, and the relaxation keeps the starting symmetry unless such an order lowers it. All this is at 0 K, for perfectly ordered crystals, without zero-point energy, spin–orbit coupling, a Hubbard U or long-range dispersion forces. VASP gives the energies, forces and stresses, and our own optimiser moves the atoms and the cell, with the stress corrected for the finite cutoff."}, "structure": {"cell": {"a": 3.289, "c": 3.855}, "sites": [["Y", "1a", 0, 0, 0], ["B", "2d", "1/3", "2/3", 0.5]], "relaxed_in": "SCAN", "starting_structure": "a measured one from the Crystallography Open Database", "before_relaxation": {"space_group": "P6/mmm", "cell": {"a": 3.304, "c": 3.846}, "sites": [["Y", "1a", 0, 0, 0], ["B", "2d", "1/3", "2/3", 0.5]]}}, "values": {"volume_Å3_per_atom": 12.04, "density_g_per_cm3": 5.08, "formation_energy_eV_per_atom": -0.605, "band_gap_eV": 0.0, "magnetic_order": "none"}, "measured": ["Measured at an unlisted temperature: a = 3.304 Å and c = 3.846 Å (High Temperatures-High Pressures 22, 453, 1990; COD 1510853). The relaxed volume is 0.7% smaller."], "notes_on_the_results": {"notes": ["Relaxed YB₂: space group P6/mmm, 3 atoms in the primitive cell, 12.04 Å³ per atom, 5.08 g/cm³", "Neighbours: Y has 12 B at 2.71 Å and 6 Y at 3.29 Å. B has 3 B at 1.90 Å and 6 Y at 2.71 Å.", "Formation energy: −0.605 eV per atom, from hcp Y (space group P6_3/mmc, ferromagnetic in SCAN, unlike the real metal) and α-rhombohedral B (space group R-3m).", "Magnetism: no moments. No lower state came from starting with parallel spins.", "Band gap (SCAN): none, so it is a metal. The density of states at the Fermi level, averaged over about 0.1 eV, is 0.28 per eV per atom."]}, "run_times": {"this_calculation": ["VASP, SCAN single point, 3 runs (3 atoms, light settings): from 26 s (800 k-points) to 52 s (800 k-points, spin-polarised) on 4 vCPUs (AMD EPYC), summing to 1.8 min.", "The learned potential PET-OMat, finite-difference Hessian to precondition DFT's relaxation, 2 runs (3 atoms): 9 to 10 s each on 4 vCPUs.", "VASP, SCAN relaxation, 2 runs (3 atoms, 3 steps): 82 s (648 k-points) and 1.9 min (3,584 k-points) on 4 vCPUs (AMD EPYC).", "VASP, SCAN single point with band energies (3 atoms, 1,440 k-points, bands at 248 k-points): 94 s on 4 vCPUs (AMD EPYC).", "Together these used 28 vCPU-minutes."]}}